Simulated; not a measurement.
{"formula": "Fe4CoB2P", "space_group": "I4/mcm", "property": "magnetic moments under pressure", "method": {"name": "r²SCAN, from cells of slightly less and more volume with the shape and atoms relaxed, at 0 K", "program": "dft", "known_error": "In our tests of r²SCAN on three strongly magnetic metals, the net moment's fall with pressure was within 12% of the measured one in two of them, but three times too small in YFe₂, and in 29 crystals whose d ln m/d ln V was 1 or more, another meta-GGA found no magnetic order in half, and typically differed by a factor of two in the rest."}, "notes": ["The remaining notes are on the crystal's structure and ground state.", "r²SCAN puts the magnetic metals Cr, Fe and Co too low in energy beside many of their compounds, so one that has been made can seem unstable, most of all where that element is among its competing phases.", "r²SCAN can give a metal moments that are too large, or that the real one lacks, and can choose the wrong order."], "caution": "Some of these results are doubtful; see the notes after them.", "structure": {"cell": {"a": 5.398, "c": 10.393}, "sites": [["Fe", "16l", 0.1682, 0.6682, 0.14], ["Co", "4c", 0, 0, 0], ["B", "8h", 0.3795, 0.8795, 0], ["P", "4a", 0, 0, 0.25]], "relaxed_in": "r²SCAN", "starting_structure": "a calculated one from the Materials Project"}, "values": {"log_moment_slope_with_log_volume": 1.48, "hydrostatic_bulk_modulus_GPa": 206}, "ground_state": {"method": "r²SCAN", "program": "dft", "energy_above_hull_meV_per_atom": 59, "magnetic_order": "ferromagnetic"}, "notes_on_the_results": {"notes": ["With 2% less and more volume (steps of 0.02 in ln V), and the shape and atoms relaxed, in the same magnetic order, the pressure changes by +4.34 and −3.90 GPa, which is a bulk modulus of 206 GPa. Each 1% of volume changes a by 0.32% and c by 0.36%.", "The integral of the spin density's size, which is 1.35 μB per atom, changes by −2.95% when squeezed and by +2.97% when stretched, so d ln m/d ln V is 1.48. The net moment changes by −0.276 and +0.278 μB per formula unit.", "Its elastic constants give a hydrostatic bulk modulus of 193 GPa instead, so the modulus and any slopes are rough."]}, "run_times": {"this_property": ["r²SCAN relaxation in a fixed cell, 7 runs (16 atoms, 600 k-points, spin-polarised): from 19 s (1 step) to 42 s (3 steps) on 16 vCPUs, summing to 3.2 min."]}}